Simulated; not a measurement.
{"formula": "ErBiW2O9", "space_group": "Pnma", "property": "the gap in a hybrid whose exact exchange follows the crystal's screening at every distance", "method": {"name": "a range-separated dielectric-dependent hybrid, starting from the crystal as relaxed in r²SCAN", "program": "dft", "run_in": "DD-RSH-CAM", "in_general": "DD-RSH-CAM (Chen et al., 2018, Phys. Rev. Materials 2, 073803) has full exact exchange at short range, and at long range a share 1/ε∞, by r²SCAN. Elements beyond Ni bring spin–orbit coupling, except beside some lanthanides. Zero-point motion is omitted. On 37 semiconductors without O or Cu, at measured cells, its mean error was 0.16 eV, and plain HSE06's 0.22. Many oxides' gaps are 0.5 to 1 eV too wide. The DFT code gives the permittivity, the screening and the levels. Our own scripts fit the range, and find the band edges, taking levels between the k-mesh's points from a like hybrid of shorter range.", "caveats": ["Where a band edge is made of d levels whose shell isn't full, DD-RSH-CAM's gap can be far too wide: by 1 to 3 eV in the monoxides from MnO to NiO (Liu et al., 2020, J. Phys.: Condens. Matter 32, 015502). In our tests it is 0.7 eV too wide in TiO₂, whose shell is empty, and in LiCoO₂, whose cobalt has no moment, it is 6.5 eV where HSE06 gives 4.2.", "Our PAW files hold the 4f electrons of Er in the core, as those of a trivalent ion, so its 4f moments and levels are left out unless a method treats that shell by name."]}, "notes": ["The DFT code calculated the crystal as relaxed in r²SCAN, with no atom moved, and made its orbitals self-consistent in the dielectric-dependent hybrid DD-RSH-CAM. Here its share of exact exchange falls from 100% at short range to 22.1% at long range, and the rest is PBE's. The share is half way down when two electrons are 0.36 Å apart.", "The 4f electrons of Er are held in the core, so this is the gap between the other bands, and any 4f level inside it is missed. The hybrid's stated error wasn't measured on such crystals.", "Where a band edge is made of d levels whose shell isn't full, DD-RSH-CAM's gap can be far too wide: by 1 to 3 eV in the monoxides from MnO to NiO (Liu et al., 2020, J. Phys.: Condens. Matter 32, 015502). In our tests it is 0.7 eV too wide in TiO₂, whose shell is empty, and in LiCoO₂, whose cobalt has no moment, it is 6.5 eV where HSE06 gives 4.2."], "values": {"band_gap_by_DD-RSH-CAM_in_eV": 5.16, "excess_of_the_least_direct_gap_over_the_band_gap_by_DD-RSH-CAM_in_eV": 0.16, "electronic_permittivity_by_r²SCAN": 4.53, "inverse_range_of_the_screening_in_Å⁻¹": 1.34}, "structure": {"cell": {"a": 31.866, "b": 5.627, "c": 3.935}, "sites": [["Er", "4c", 0.1678, 0.25, 0.2371], ["Bi", "4c", 0.0277, 0.25, 0.7872], ["W", "4c", 0.2937, 0.25, 0.2957], ["W", "4c", 0.4199, 0.25, 0.7906], ["O", "4c", 0.2387, 0.25, 0.229], ["O", "4c", 0.2975, 0.25, 0.7482], ["O", "4c", 0.426, 0.25, 0.2453], ["O", "8d", 0.0292, 0.5213, 0.2383], ["O", "8d", 0.1141, 0.5012, 0.2366], ["O", "8d", 0.1788, 0.0283, 0.7326]], "relaxed_in": "r²SCAN", "starting_structure": "a calculated one from the Materials Project"}, "notes_on_the_results": {"notes": ["The share at long range is the inverse of the electronic permittivity, which by perturbation theory in r²SCAN is 4.53, the mean of the principal values 4.16, 4.71 and 4.72.", "The inverse range, μ = 1.34 Å⁻¹, is fitted to the screening, as calculated at 1616 wavevectors in the random-phase approximation on r²SCAN's bands.", "Band gap in DD-RSH-CAM, without spin–orbit coupling: 5.16 eV, indirect, from a point near k = (0, 0.33, 0) to Γ. The least direct gap is 5.32 eV, at a point near k = (0, 0.23, 0). Here k is in the reciprocal axes of the conventional cell.", "The DFT code can't include spin–orbit coupling with that core, and with Bi and W present the coupling may narrow the gap, by anything from next to nothing to some tenths of an eV or more."]}, "run_times": {"this_calculation": ["r²SCAN DFPT permittivity and Born charges with their ground state (52 atoms, 20 k-points, 60-point k-mesh for the field's response in a reduced basis): 11 min on 16 vCPUs (AMD EPYC).", "RPA@r²SCAN dielectric matrix at one q-point with its ground state (52 atoms, 4 k-points, 2,944 empty bands, 100 eV screening cutoff): 4.9 min on 16 vCPUs (AMD EPYC).", "DD-RSH-CAM single point (52 atoms, 18 k-points): 5.6 min on 32 vCPUs (AMD EPYC).", "DD-RSH-CAM's screened stand-in single point with band energies (52 atoms, 18 k-points, bands at 10 k-points): 14 min on 32 vCPUs (AMD EPYC).", "Together these used 14 vCPU-hours."]}}